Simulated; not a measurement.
{"formula": "Sc2Hf3ZrN6", "space_group": "C2/m", "property": "band gap", "method": {"name": "HSE06, without phonons or spin–orbit coupling", "program": "dft", "known_error": "In our tests HSE06 closed several narrow gaps, of up to 0.3 eV, and an optical one of 0.75 eV. A zero can also be false where the real crystal has a lower symmetry."}, "notes": ["The calculation keeps the crystal's symmetry, so it could miss a gap that needs orbitals or charges to order, or atoms to pair."], "structure": {"cell": {"a": 5.541, "b": 9.604, "c": 5.54, "beta": 109.48}, "sites": [["Sc", "4g", 0, 0.1672, 0], ["Hf", "2c", 0, 0, 0.5], ["Hf", "4h", 0, 0.3316, 0.5], ["Zr", "2b", 0, 0.5, 0], ["N", "4i", 0.2494, 0, 0.2568], ["N", "8j", 0.247, 0.1683, 0.7456]], "relaxed_in": "r²SCAN", "starting_structure": "a calculated one from the Alexandria database"}, "values": {"band_gap_eV": 0.0}, "ground_state": {"method": "r²SCAN", "program": "dft", "energy_above_hull_meV_per_atom": 13, "band_gap_eV": 0.0, "band_gap_with_spin_orbit_eV": 0.0, "magnetic_order": "none"}, "run_times": {"this_property": ["HSE06 single point with band energies (12 atoms, 5×5×5 k-mesh, bands at 9 k-points): 30 s on 16 vCPUs (AMD EPYC)."]}}